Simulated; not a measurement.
{"formula": "Ba3Mg4Ag4", "space_group": "Immm", "property": "relaxed structure and formation energy", "method": {"name": "r²SCAN", "program": "dft", "known_error": "On alloys and other crystals with few anions or none in our tests, it missed measured formation enthalpies by 0.05 eV per atom and volumes by 1.5% on average. Its competing phases and elements may have used any of our builds. Put on one zero, their energies agreed within 0.13 meV per atom in nine of ten, but about one magnetic run in fifty ended in another state."}, "notes": ["A learned potential took the relaxation's first steps, and DFT finished it. No distortion of lower symmetry was looked for, except any that an order of spins or orbitals brings, so the crystal may be unstable against one.", "The hull is built from a list of measured and predicted phases of these elements, in the same method. Most of those were relaxed by a learned potential and then loosely by DFT, which in a few left the potential's cell as it was.", "In our tests the cohesive energies of 22 transition metals missed by 0.4 eV per atom on average, and a compound carries its elements' errors in proportion.", "The states at the Fermi level are averaged over about 0.1 eV.", "A label such as Ba1 counts that element's sites, in the structure's order.", "The formation energy is relative to bcc Ba, hcp Mg and fcc Ag.", "Our list of phases has no other structure of this formula, so none was compared."], "structure": {"cell": {"a": 4.671, "b": 8.46, "c": 15.98}, "sites": [["Ba", "2a", 0, 0, 0], ["Ba", "4j", 0.5, 0, 0.3783], ["Mg", "8l", 0, 0.3105, 0.3207], ["Ag", "4h", 0, 0.1975, 0.5], ["Ag", "4i", 0, 0, 0.221]], "relaxed_in": "r²SCAN", "before_relaxation": {"source": "a calculated one from the Alexandria database", "space_group": "Immm", "cell": {"a": 4.747, "b": 8.423, "c": 16.072}, "sites": [["Ba", "2a", 0, 0, 0], ["Ba", "4j", 0.5, 0, 0.376], ["Mg", "8l", 0, 0.3099, 0.3227], ["Ag", "4h", 0, 0.1929, 0.5], ["Ag", "4i", 0, 0, 0.2195]]}}, "values": {"formation_energy_eV_per_atom": -0.2, "energy_above_hull_meV_per_atom": 18, "cohesive_energy_eV_per_atom": 2.42, "band_gap_eV": 0.0, "states_at_fermi_level_per_eV_per_atom": 0.55, "unenhanced_sommerfeld_coefficient_mJ_per_K2_per_mol_of_atoms": 1.31, "density_g_per_cm3": 4.95, "volume_Å3_per_atom": 28.71, "magnetic_order": "none", "dimensions_of_bonding": 3, "is_polar": false, "nearest_neighbours_Å": {"Mg–Ag": 2.91, "Ba–Ag": 3.43}, "neighbours": {"Ba1": "6 Ag (4 at 3.46 and 2 at 3.53 Å) and 8 Mg at 4.03 Å", "Ba2": "6 Ag (2 at 3.43 and 4 at 3.47 Å), 6 Mg (2 at 3.56 and 4 at 3.63 Å) and 1 Ba at 3.89 Å", "Mg": "4 Ag (2 at 2.91, 1 at 3.02 and 1 at 3.07 Å), 3 Mg (1 at 3.21 and 2 at 3.41 Å) and 5 Ba (1 at 3.56, 2 at 3.63 and 2 at 4.03 Å)", "Ag1": "2 Mg at 3.02 Å (143° apart), 1 Ag at 3.34 Å and 6 Ba (2 at 3.46 and 4 at 3.47 Å)", "Ag2": "6 Mg (4 at 2.91 and 2 at 3.07 Å) and 3 Ba (2 at 3.43 and 1 at 3.53 Å)"}, "lowest_mixture_of_other_formulas": [{"formula": "BaMg4Ag2", "space_group": "P4_2/mnm", "share_of_atoms": 0.636, "formation_energy_eV_per_atom": -0.191, "structure_is_from": "Alexandria"}, {"formula": "BaAg", "space_group": "Pnma", "share_of_atoms": 0.364, "formation_energy_eV_per_atom": -0.267, "structure_is_from": "the Materials Project"}], "energy_above_that_mixture_meV_per_atom": 18}, "notes_on_the_results": {"notes": ["The relaxed crystal is itself among the listed phases, one from Alexandria.", "No lower state came from starting with parallel spins."]}, "run_times": {"relaxation_and_ground_state": ["The learned potential PET-MAD, first guess at the structure, which DFT may not use (11 atoms): 15 s on 4 vCPUs (Intel Xeon).", "r²SCAN single point, 5 runs (11 atoms): from 12 s (120 k-points, light settings) to 24 s (120 k-points, spin-polarised, light settings) on 4 vCPUs (AMD EPYC), summing to 1.7 min.", "r²SCAN relaxation (11 atoms, 135 k-points, 7 steps): 16 s on 16 vCPUs (AMD EPYC).", "r²SCAN single point with band energies (11 atoms, 135 k-points, bands at 135 k-points): 15 s on 16 vCPUs (AMD EPYC).", "Together these used 16 vCPU-minutes."]}}